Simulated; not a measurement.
{"formula": "AgCd5Cl12", "space_group": "C2/m", "property": "altermagnetism and spin splitting", "method": {"name": "r²SCAN+rVV10", "program": "dft", "known_error": "Its classing of a given order agreed with a second analysis for all 137 antiferromagnets in our tests, so it is as sure as the calculated order and structure."}, "notes": ["These values belong to the calculated collinear order, which may well not be the real one, and another order would have others.", "In the calculated order, spins are opposed in half of the Ag–Ag pairs at 6.58 Å and in all at 6.71 Å. The real crystal's pattern can be another.", "The remaining notes are on the crystal's structure and ground state.", "Without a U, the gap in r²SCAN+rVV10 of a compound with moments on an open d shell can be several times too narrow.", "r²SCAN+rVV10 can choose the wrong magnetic order, or give one to a crystal that really has none."], "caution": "The crystal's structure or ground state is in some doubt; see the notes after the results.", "structure": {"cell": {"a": 6.711, "b": 11.319, "c": 11.911, "beta": 102.63}, "sites": [["Ag", "2a", 0, 0, 0], ["Cd", "2d", 0, 0.5, 0.5], ["Cd", "4g", 0, 0.3386, 0], ["Cd", "4h", 0, 0.1666, 0.5], ["Cl", "4i", 0.1211, 0, 0.3766], ["Cl", "4i", 0.3067, 0, 0.8678], ["Cl", "8j", 0.199, 0.1606, 0.1187], ["Cl", "8j", 0.1189, 0.3325, 0.3757]], "relaxed_in": "r²SCAN+rVV10", "starting_structure": "a calculated one from the Alexandria database"}, "values": {"is_altermagnet": false, "largest_spin_moment_within_a_sphere_μB": 0.39}, "ground_state": {"method": "r²SCAN+rVV10", "program": "dft", "energy_above_hull_meV_per_atom": 12, "magnetic_order": "antiferromagnetic", "kind_of_order_is_decided_in_this_method": false}, "notes_on_the_results": {"notes": ["It isn't an altermagnet, since a translation takes one spin's atoms to the other's, which makes the two spins' bands the same at every k-point. None of the orders that were searched is one.", "The remaining notes are on the crystal's structure and ground state.", "The magnetic order is undecided, since the lowest states are too close to rank with confidence."]}}